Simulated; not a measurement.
{"formula": "ScTi2Ru3", "space_group": "P4/mmm", "property": "plasma frequency and Fermi velocity", "method": {"name": "r²SCAN", "program": "The DFT code and BoltzTraP2 26.3.1", "known_error": "In our tests on 28 metals, its plasma frequencies missed the measured ones by 13% in the median and were mostly too high, most of all in the magnets Fe and FeSn, at 1.7 and 2.6 times the measured."}, "notes": ["BoltzTraP2 interpolated the bands from 216 irreducible k-points. The sums over the Fermi surface are at 300 K, without spin–orbit coupling. The plasma frequency is Drude's, unscreened. All electrons are taken to have one mean free path λ, which isn't calculated. Correlations that make electrons heavier are left out."], "values": {"plasma_frequency_eV": 5.32, "rms_fermi_velocity_1e5_m_per_s": 7.27, "resistivity_times_mean_free_path_1e-16_ohm_m2": 13.3, "lowest_plasma_frequency_eV": 5.07, "highest_plasma_frequency_eV": 5.45, "resistivity_times_mean_free_path_along_best_axis_1e-16_ohm_m2": 12.7, "resistivity_times_mean_free_path_along_worst_axis_1e-16_ohm_m2": 14.7}, "structure": {"cell": {"a": 3.097, "c": 9.394}, "sites": [["Sc", "1a", 0, 0, 0], ["Ti", "2g", 0, 0, 0.3351], ["Ru", "1d", 0.5, 0.5, 0.5], ["Ru", "2h", 0.5, 0.5, 0.1807]], "relaxed_in": "r²SCAN", "starting_structure": "a calculated one from the Open Quantum Materials Database"}, "ground_state": {"method": "r²SCAN", "program": "dft", "energy_above_hull_meV_per_atom": 0, "magnetic_order": "none"}, "notes_on_the_results": {"notes": ["The plasma frequency is 5.45 eV in the ab plane and 5.07 along c, with a root mean square of 5.32. On their own k-mesh, these sums have 0.31 states per eV and atom at the Fermi level.", "The resistivity times λ is 12.7 × 10⁻¹⁶ Ω m² in the ab plane and 14.7 along c, with a harmonic mean of 13.3."]}, "run_times": {"this_property": ["r²SCAN single point with band energies, 3 runs (6 atoms, 486 k-points): from 11 s (bands at 98 k-points) to 21 s (bands at 216 k-points) on 4 vCPUs (AMD EPYC), summing to 51 s.", "BoltzTraP2, band interpolation and Boltzmann transport, 2 runs (6 atoms, 5 bands): 14 s (98 irreducible k-points) and 16 s (216 irreducible k-points) on 4 vCPUs (AMD EPYC).", "Together these used 5.4 vCPU-minutes."]}}